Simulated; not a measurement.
{"formula": "Pd2HfAl", "space_group": "Fm-3m", "property": "relaxed structure and ground state", "method": {"name": "optB86b-vdW", "program": "VASP 6.6.1", "in_general": "The crystal is relaxed with density functional theory in VASP, a plane-wave PAW code, using optB86b-vdW, a nonlocal van der Waals functional, with spin. DFT starts from a learned potential's guess (PET-MAD or PET-OMat) where that lies near the starting structure, and from the starting structure too where the guess goes far. A few collinear magnetic orders are tried wherever a moment survives, and the relaxation keeps the starting symmetry unless such an order lowers it. All this is at 0 K, for perfectly ordered crystals, without zero-point energy, spin–orbit coupling or a Hubbard U. VASP gives the energies, forces and stresses, and our own optimiser moves the atoms and the cell, with the stress corrected for the finite cutoff."}, "structure": {"cell": {"a": 6.384}, "sites": [["Pd", "8c", 0.25, 0.25, 0.25], ["Hf", "4a", 0, 0, 0], ["Al", "4b", 0.5, 0.5, 0.5]], "relaxed_in": "optB86b-vdW", "starting_structure": "a calculated one from the Materials Project", "before_relaxation": {"space_group": "Fm-3m", "cell": {"a": 6.379}, "sites": [["Pd", "8c", 0.25, 0.25, 0.25], ["Hf", "4a", 0, 0, 0], ["Al", "4b", 0.5, 0.5, 0.5]]}}, "values": {"volume_Å3_per_atom": 16.27, "density_g_per_cm3": 10.68, "formation_energy_eV_per_atom": -0.822, "band_gap_eV": 0.0, "magnetic_order": "none"}, "notes_on_the_results": {"notes": ["Relaxed Pd₂HfAl: space group Fm-3m, 4 atoms in the primitive cell, 16.27 Å³ per atom, 10.68 g/cm³", "Neighbours: Pd has 4 Hf at 2.76 Å, 4 Al at 2.76 Å and 6 Pd at 3.19 Å. Hf has 8 Pd at 2.76 Å and 6 Al at 3.19 Å. Al has 8 Pd at 2.76 Å and 6 Hf at 3.19 Å.", "Formation energy: −0.822 eV per atom, from fcc Pd (space group Fm-3m, ferromagnetic in optB86b-vdW, unlike the real metal), hcp Hf (space group P6_3/mmc) and fcc Al (space group Fm-3m).", "Magnetism: no moments. No lower state came from starting with parallel spins.", "Band gap (optB86b-vdW): none, so it is a metal. The density of states at the Fermi level, averaged over about 0.1 eV, is 0.59 per eV per atom."]}, "run_times": {"this_calculation": ["VASP, optB86b-vdW single point, 3 runs (4 atoms, light settings): from 18 s (4×4×4 k-mesh, spin-polarised) to 40 s (7×7×7 k-mesh, spin-polarised) on 16 vCPUs (Intel Xeon), summing to 78 s.", "The learned potential PET-OMat, finite-difference Hessian to precondition DFT's relaxation, 2 runs (4 atoms): 7 s each on 4 vCPUs (Intel Xeon).", "VASP, optB86b-vdW relaxation, 2 runs (4 atoms, 3 steps): 50 s (7×7×7 k-mesh) and 2.2 min (12×12×12 k-mesh) on 16 vCPUs.", "VASP, optB86b-vdW single point with band energies (4 atoms, 9×9×9 k-mesh, bands at 72 k-points): 33 s on 16 vCPUs (AMD EPYC).", "Together these used 79 vCPU-minutes."]}}